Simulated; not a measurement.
{"formula": "Cu2CoGa", "space_group": "F-43m", "property": "plasma frequency and Fermi velocity", "method": {"name": "r²SCAN", "program": "The DFT code and BoltzTraP2 26.3.1", "known_error": "In our tests on 28 metals, its plasma frequencies missed the measured ones by 13% in the median and were mostly too high, most of all in the magnets Fe and FeSn, at 1.7 and 2.6 times the measured."}, "notes": ["BoltzTraP2 interpolated the bands from 486 irreducible k-points. The sums over the Fermi surface are at 300 K, without spin–orbit coupling, averaged over magnetic domains. The plasma frequency is Drude's, unscreened. All electrons are taken to have one mean free path λ, which isn't calculated. Correlations that make electrons heavier are left out.", "These are the figures of the magnetic order that is given, and can change much with that order.", "The remaining notes are on the crystal's structure and ground state.", "r²SCAN puts the magnetic metals Cr, Fe and Co too low in energy beside many of their compounds, so one that has been made can seem unstable, most of all where that element is among its competing phases.", "r²SCAN can give a metal moments that are too large, or that the real one lacks, and can choose the wrong order."], "structure": {"cell": {"a": 5.765}, "sites": [["Cu", "4a", 0, 0, 0], ["Cu", "4c", 0.25, 0.25, 0.25], ["Co", "4b", 0.5, 0.5, 0.5], ["Ga", "4d", 0.75, 0.75, 0.75]], "relaxed_in": "r²SCAN", "starting_structure": "a calculated one from the Open Quantum Materials Database"}, "values": {"plasma_frequency_eV": 5.3, "rms_fermi_velocity_1e5_m_per_s": 6.32, "resistivity_times_mean_free_path_1e-16_ohm_m2": 11.9}, "ground_state": {"method": "r²SCAN", "program": "dft", "energy_above_hull_meV_per_atom": 61, "magnetic_order": "antiferromagnetic"}, "notes_on_the_results": {"notes": ["On their own k-mesh, these sums have 0.32 states per eV and atom at the Fermi level."]}, "run_times": {"this_property": ["r²SCAN single point with band energies, 5 runs (8 atoms, 864 k-points, spin-polarised): from 22 s (bands at 84 k-points) to 61 s (bands at 486 k-points) on 16 vCPUs (Intel Xeon), summing to 3.4 min.", "BoltzTraP2, band interpolation and Boltzmann transport, 3 runs (8 atoms, 12 bands): from 13 s (84 irreducible k-points) to 21 s (205 irreducible k-points) on 4 vCPUs (AMD EPYC), summing to 53 s.", "Together these used 57 vCPU-minutes."]}}